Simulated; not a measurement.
{"formula": "TiMo3", "space_group": "P2_1/m", "property": "relaxed structure and formation energy", "method": {"name": "r²SCAN", "program": "dft", "known_error": "On alloys and other crystals with few anions or none in our tests, it missed measured formation enthalpies by 0.05 eV per atom and volumes by 1.5% on average. Its competing phases and elements may have used any of our builds. Put on one zero, their energies agreed within 0.13 meV per atom in nine of ten, but about one magnetic run in fifty ended in another state."}, "notes": ["A learned potential took the relaxation's first steps, and DFT finished it. No distortion of lower symmetry was looked for, except any that an order of spins or orbitals brings, so the crystal may be unstable against one.", "The hull is built from a list of measured and predicted phases of these elements, in the same method. Most of those were relaxed by a learned potential and then loosely by DFT, which in a few left the potential's cell as it was.", "In our tests the cohesive energies of 22 transition metals missed by 0.4 eV per atom on average, and a compound carries its elements' errors in proportion.", "The states at the Fermi level are averaged over about 0.1 eV.", "A label such as Mo1 counts that element's sites, in the structure's order.", "The formation energy is relative to ω-Ti (lower in r²SCAN than its usual form) and bcc Mo."], "values": {"formation_energy_eV_per_atom": -0.137, "energy_above_hull_meV_per_atom": 4, "cohesive_energy_eV_per_atom": 5.53, "band_gap_eV": 0.0, "states_at_fermi_level_per_eV_per_atom": 0.58, "unenhanced_sommerfeld_coefficient_mJ_per_K2_per_mol_of_atoms": 1.36, "density_g_per_cm3": 8.92, "volume_Å3_per_atom": 15.62, "magnetic_order": "none", "dimensions_of_bonding": 3, "is_polar": false, "nearest_neighbours_Å": {"Mo–Mo": 2.67, "Ti–Mo": 2.71}, "neighbours": {"Ti": "12 Mo at 2.71 to 3.13 Å and 2 Ti at 3.12 Å", "Mo1": "10 Mo (4 at 2.68 to 2.72 and 6 at 3.15 to 3.24 Å) and 4 Ti (2 at 2.71 and 2 at 2.74 Å)", "Mo2": "10 Mo (5 at 2.67 to 2.72 and 5 at 3.15 to 3.24 Å) and 4 Ti (2 at 2.75, 1 at 2.80 and 1 at 3.11 Å)", "Mo3": "10 Mo (7 at 2.68 to 2.77 and 3 at 3.15 to 3.16 Å) and 4 Ti (1 at 2.83, 1 at 3.12 and 2 at 3.13 Å)"}, "lowest_mixture_of_other_formulas": [{"formula": "TiMo4", "space_group": "R-3m", "share_of_atoms": 0.625, "formation_energy_eV_per_atom": -0.137, "structure_is_from": "OQMD"}, {"formula": "TiMo2", "space_group": "I4/mmm", "share_of_atoms": 0.375, "formation_energy_eV_per_atom": -0.147, "structure_is_from": "OQMD"}], "energy_above_that_mixture_meV_per_atom": 4}, "structure": {"cell": {"a": 5.271, "b": 4.436, "c": 5.419, "beta": 99.54}, "sites": [["Ti", "2e", 0.1227, 0.25, 0.1844], ["Mo", "2e", 0.1305, 0.25, 0.6859], ["Mo", "2e", 0.6136, 0.25, 0.9361], ["Mo", "2e", 0.6357, 0.25, 0.4413]], "relaxed_in": "r²SCAN", "before_relaxation": {"source": "a guess, made by putting other elements into another crystal's structure, and relaxing or resizing it with learned potentials", "space_group": "P2_1/m", "cell": {"a": 5.272, "b": 4.478, "c": 5.46, "beta": 100.2}, "sites": [["Ti", "2e", 0.1212, 0.25, 0.1834], ["Mo", "2e", 0.1295, 0.25, 0.6839], ["Mo", "2e", 0.6118, 0.25, 0.936], ["Mo", "2e", 0.6374, 0.25, 0.4429]]}}, "notes_on_the_results": {"notes": ["Another structure of this formula, one from the Materials Project in space group Immm, lies 3 meV per atom above the crystal, which counts as a tie, and has nearly the same volume.", "The relaxed crystal is itself among the listed phases, one built by analogy with a form of TiV₂Mo.", "No lower state came from starting with parallel or opposed spins."]}, "run_times": {"relaxation_and_ground_state": ["The learned potential PET-MAD, first guess at the structure, which DFT may not use (8 atoms): 10 s on 4 vCPUs (AMD EPYC).", "r²SCAN single point, 9 runs (8 atoms): from 11 s (250 k-points, light settings) to 29 s (250 k-points, spin-polarised, light settings) on 4 vCPUs (AMD EPYC), summing to 2.3 min.", "r²SCAN single point, 5 runs: from 10 s (8 atoms, 672 k-points) to 18 s (16 atoms, 144 k-points, spin-polarised, light settings) on 16 vCPUs (AMD EPYC), summing to 69 s.", "r²SCAN relaxation, 2 runs (8 atoms): 9 s (288 k-points, 6 steps) and 15 s (672 k-points, 5 steps) on 16 vCPUs (AMD EPYC).", "r²SCAN single point with band energies (8 atoms, 360 k-points, bands at 497 k-points): 12 s on 16 vCPUs (AMD EPYC).", "Together these used 38 vCPU-minutes."]}}